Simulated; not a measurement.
{"material": "amorphous Si₁O₀.₈N₀.₈ on GaP", "family": "amorphous insulators on silicon, germanium and other cubic channels", "design": {"channel": "GaP", "host": "Si", "guest": null, "share": 0.5, "nitrogen": 0.5}, "what": "band alignment of amorphous Si₁O₀.₈N₀.₈ and GaP(001), as the mean of 10 stacks", "method": "A stack is periodic, with two abrupt interfaces on GaP(001), and has no native oxide, interlayer, hydrogen or fixed charge. Both of the channel's faces end in Ga. The insulator has just enough extra anions to take the electrons of the faces' cut bonds. The insulator was melted and quenched between the faces by the learned potential PET-MAD, with every mass set to 25 u, under restraints that keep the channel whole, its back bonds free of anions, the anions apart and the film unpolarised. Then r²SCAN relaxed it for up to about eight steps at one k-point, with the channel's inner planes held, and lined up the two sides by the potentials at their atoms. The insulator's edges are medians over 5 cells of the glass alone, which PET-MAD quenched and r²SCAN relaxed. They are from PBE0 with 1/ε∞ of exact exchange, in one snapshot of PET-MAD's zero-point and 300 K vibrations. The channel's edges are HSE06's at r²SCAN's lattice, with the valence edge raised as spin–orbit coupling raises r²SCAN's. The code is our DFT code, but for the channel's lattice and spin–orbit shift and the glass's ε∞, which are VASP's. The optical permittivity is from r²SCAN in VASP.", "check_against_measurements": {"summary": "This method failed its check, against internal photoemission from one group on 12 channels and photoemission from seven groups on silicon. Between channels, a change in the insulator's conduction edge over the channel's valence edge was 0.68 eV off (root mean square), where 0.5 was allowed and predicting no change gives 0.70. A change of insulator was 0.69 eV off for electrons, against 0.64, and 0.87 for holes, against 0.92. Without silica, both were about twice as far off as predicting no change. Against internal photoemission, the conduction edges of insulators other than silica lay 0.5 eV too low on silicon, on average, and 0.5 eV too high on germanium. Barriers for holes were 0.7 eV too high on average, and Al₂O₃'s and HfO₂'s on silicon 0.9 to 2.3 eV too high. Nine of the alloy channels weren't compared, SiGe among them. The channel's gap, which the barrier for electrons subtracts, is unchecked, as are the density, the permittivity and the bonds.", "properties": {}}, "caveats": ["The potential feels no long-range field, and it sets where the ions near the interface end up, and so the interface's dipole. Melting eight pairs again in r²SCAN moved their mean barriers by up to 0.7 eV, and the standard errors leave that out.", "A stack has a gap if r²SCAN gives it over 0.3 eV at its one k-point. The others are averaged in, and the mean is unsound if they are the majority.", "By our own rule, a cell is partly crystallised if its cations' strongest Bragg peak is over half a perfect crystal's. Glassy ones have 0.15 to 0.4 of it, and some lie between.", "The hybrid's gaps of these glasses can miss those of real films by about 2 eV either way. Silica's is 9.9 eV against a measured 8.9 (Afanas'ev and Stesmans, 2000)."], "percent_of_stacks_with_a_gap": 30.0, "channel_gap_ev": 2.237, "values": {"electron_barrier_ev": null, "hole_barrier_ev": null, "insulator_gap_ev": 6.428, "density_g_cm3": 2.489, "optical_permittivity": 2.884}, "standard_errors_of_sampling": {"electron_barrier_ev": 0.184, "hole_barrier_ev": 0.206, "insulator_gap_ev": 0.047, "density_g_cm3": 0.036, "optical_permittivity": 0.039}, "standard_deviation_between_stacks_ev": 0.512, "with_the_glass_edges_from": {"r2scan": {"electron_barrier_ev": null, "hole_barrier_ev": null}, "hse06": {"electron_barrier_ev": null, "hole_barrier_ev": null}, "dielectric_dependent_pbe0_at_rest": {"electron_barrier_ev": null, "hole_barrier_ev": null}}, "partly_crystallised_but_counted_with_the_rest": {"stacks": "0 of 10", "cells_of_the_glass": "0 of 5"}, "definitions": "The barrier for holes is the channel's valence edge less the insulator's, and that for electrons is the insulator's conduction edge less the channel's. By our own rule, the glass's valence edge passes over one filled level for every 20 anions, which in oxides usually puts it 0.2 to 0.7 eV under the highest, and with nitrogen can put it further. Its conduction edge passes over up to as many empty levels that are spread over fewer than ten atoms.", "notes_on_the_results": {"why_null": "Most of this design's stacks have no gap, so charge can cross their interfaces and pin the line-up. The mean barriers are left null, as are those of each stack with no gap."}, "run_times": ["r²SCAN and HSE06 on the channel's crystal in our DFT code (8 atoms): 15 s on 16 vCPUs (AMD EPYC).", "melt, quench and vibrations of the glass with PET-MAD, 6 runs (125 atoms): 1,807 to 3,124 s each on 4 vCPUs (AMD EPYC).", "r²SCAN relaxation of the glass in our DFT code, 5 runs (125 atoms): 89 to 434 s each on 16 vCPUs (AMD EPYC).", "levels of the glass in our DFT code, once with HSE06 and twice with dielectric-dependent PBE0, 5 runs (125 atoms): 281 to 481 s each on 16 vCPUs (AMD EPYC, Intel Xeon).", "r²SCAN relaxation of the glass in our DFT code, with no result: 279 s on 16 vCPUs (AMD EPYC).", "melt and quench of the insulator on the channel with PET-MAD, 10 runs (243 atoms): 512 to 3,422 s each on 16 vCPUs (AMD EPYC, Intel Xeon).", "r²SCAN relaxation of the stack in our DFT code, 10 runs (243 atoms): 163 to 437 s each on 16 vCPUs (AMD EPYC, Intel Xeon)."]}